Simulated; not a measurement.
{"property": "XPS core-level shifts at a defect", "host": "wurtzite GaN", "formula": "GaN", "space_group": "P6_3mc", "defect": "an interstitial Ga", "symbol": "Ga_i(+1)", "charge": 1, "series": ["Core-level shifts of the host's atoms around native defects in wurtzite GaN"], "method": "Every value is calculated by DFT, and not measured, in the plane-wave PAW program VASP 6.6.1. The cell has 156 sites, on a lattice from r²SCAN in our DFT code, with one mean-value k-point, a cutoff of 410 eV, a finer grid for the density than usual and the PAW files Ga_d_GW and N. The start is the lowest state of this charge in an earlier search of many sites, shapes and spins, in r²SCAN and HSE06. Its relaxation is in the meta-GGA r²SCAN, as a closed shell. That state's bonds, charges and core levels are used to choose at most three atoms, within 5.5 Å of the defect. On that structure, r²SCAN, the screened hybrid HSE06 and the GGA PBEsol give each one's binding energy as the difference of two total energies (ΔSCF), without and with a whole core hole. Its electron leaves the cell, the valence electrons relax, and the atoms and the other core electrons are held. The hole has no spin, and there is no spin–orbit coupling. Such an energy holds a constant of the PAW file, so only its shift is given, from a reference in the same supercell. Our own code aligns each cell with the perfect one by its far atoms' core levels, and takes out the potential of a charged defect's images, as Kumagai and Oba's point charges (Phys. Rev. B 89, 195205) in the crystal's calculated static permittivity. Bader charges are from critic2, with the smooth valence density summed in the whole density's basins, so they can differ from all-electron ones. The warm-ups start from neutral atoms' density, which in a charged cell draws a harmless warning from VASP's mixer (BRMIX).", "definitions": "A positive shift is to a higher binding energy. It's that between two peaks of one sample, with one Fermi level, in the limit of few defects. A defect that moves the Fermi level also moves all the peaks together, which isn't counted. A charged defect's own potential is counted, with no screening by free carriers or by a nearby defect of the other sign. The initial-state part is from the Kohn–Sham core level in the ground state, and the screening part is the rest, which is negative where the electrons screen the hole better than at the reference. The final state is the one that an SCF with a closed shell reached, and there are no satellites, widths or intensities. Few atoms lie beside a dilute defect, so a shift doesn't show that its peak could be seen. A small v is a vacancy.", "lab_check": "This method missed its lab check, whose mark was a mean miss of 25%. On 36 shifts of a host's atom with one or two known bonds changed, r²SCAN's mean miss was 0.63 eV, or 56% of the measured shifts' mean size (59% in HSE06 and 52% in PBEsol). Of the 34 that were measured at 0.3 eV or more, it gave 33 the right sign and 1 almost no shift, but it gave the smaller shift of Si–H in silicon the wrong sign. All are lines of O, C, Si, Ge or As, so no metal's line was checked, and none was measured at a lone defect in a bulk crystal. They are of the same bond at a surface, at an interface or in a film, where its strain, screening and charge differ. Our shift was too large in 13 of the 14 where our defect was charged (mostly O–H), and too small in 15 of the 22 where it was neutral. On 6 shifts between two forms of a guest, mostly in heavily doped or implanted samples, r²SCAN's mean miss was 2.55 eV (89%), with every sign right. Most of that miss is from two shifts in SiO₂ between forms of opposite charge, which it made about 2.5 times too large.", "known_error": "In our tests in r²SCAN, a cell about twice as large moved 35 shifts at 16 charged defects by a mean 0.02 eV (1.5% of their mean size) and at most 0.08, and 12 shifts at 6 neutral ones by a mean 0.04 eV (6%) and at most 0.15, at a deep defect in silicon. A cutoff of 600 eV with harder PAW files for the light elements moved 20 shifts by a mean 0.01 eV (0.7%). Like atoms' core levels in the perfect cells differ by up to 0.04 eV, and mostly by under 0.01, so a shift of under 0.1 eV means little. Searching 61 defects again, with three times the random moves, found a lower state at 7 of their 183 stable charges (4%).", "lines": [{"line": "Ga 2p", "atom": "Ga1", "which": "part of the defect itself, on no site of Ga's own or sharing one", "neighbours_in_r²SCAN": "3 N at 1.90 to 2.10 Å and 6 Ga at 2.25 to 2.71 Å", "Bader_charge_in_r²SCAN_e": 0.78, "against": "the line of Ga in the perfect crystal", "shift_eV": {"r²SCAN": 0.54, "HSE06": 0.55, "PBEsol": 0.52}, "agreement_between_methods": "The three methods agree on the sign. They span 0.03 eV, or 6% of their mean size.", "parts_in_r²SCAN_eV": {"initial_state": 1.07, "screening": -0.53}, "alignment_and_images_included_in_r²SCAN_eV": 0.43, "reference_sites_in_r²SCAN": [{"neighbours": "4 N at 1.95 Å", "Bader_charge_e": 1.61}]}, {"line": "N 1s", "atom": "N4", "which": "the N whose bonds the defect changes most, or one of several such, which is on or near a site of its own, 2.1 Å from the nearest part of the defect", "neighbours_in_r²SCAN": "5 Ga at 2.01 to 2.10 Å", "Bader_charge_in_r²SCAN_e": -1.64, "against": "the line of N in the perfect crystal", "shift_eV": {"r²SCAN": 0.77, "HSE06": 0.83, "PBEsol": 0.74}, "agreement_between_methods": "The three methods agree on the sign. They span 0.09 eV, or 12% of their mean size.", "parts_in_r²SCAN_eV": {"initial_state": 1.07, "screening": -0.3}, "alignment_and_images_included_in_r²SCAN_eV": 0.42, "reference_sites_in_r²SCAN": [{"neighbours": "4 Ga at 1.95 Å", "Bader_charge_e": -1.61}]}], "structure_in_r²SCAN": {"shape": "One Ga lies between the sites, with 3 N at 1.90 to 2.10 Å and 6 Ga at 2.25 to 2.71 Å. Of the host's other atoms, these have drawn apart: Ga–N from 1.95 to 3.20 Å.", "largest_force_eV_per_Å": 0.02, "triplet_above_the_closed_shell_at_this_structure_and_k_point_eV": 1.86, "nearest_and_most_shifted_atoms": {"columns": "atom, x, y and z (Å from the defect's middle), Bader charge (e), and initial-state shift (eV; Ga 2p and N 1s) from its own site in the perfect crystal, or for one of the defect's own atoms from its reference", "rows": ["Ga1 0.000 0.000 0.000 +0.78 +1.07", "N2 1.147 0.664 1.368 -1.64 -0.06", "N3 -0.348 -1.981 0.614 -1.64 +1.06", "N4 -1.889 0.694 0.613 -1.64 +1.07", "Ga5 1.130 0.651 -1.836 +1.34 +0.63", "Ga6 1.359 -1.303 1.557 +1.57 +0.89", "Ga7 -0.449 1.834 1.554 +1.57 +0.90", "Ga8 -0.371 -2.095 -1.479 +1.59 +0.68", "Ga9 -1.999 0.731 -1.478 +1.59 +0.68", "Ga10 -2.050 -1.181 1.327 +1.59 +0.81", "N11 1.248 -1.284 -2.205 -1.60 +0.05", "N12 -0.487 1.725 -2.206 -1.60 +0.05", "N13 -1.987 -1.145 -2.024 -1.60 +0.49", "Ga14 2.808 1.617 1.346 +1.63 +0.27", "N15 2.810 -2.078 0.617 -1.60 +0.58", "N16 -0.392 3.477 0.608 -1.60 +0.58"]}, "primitive_cell_Å": ["3.1839 0.0000 0.0000", "-1.5920 2.7574 0.0000", "0.0000 0.0000 5.1846"], "supercell_matrix": [[3, -1, 1], [-2, -3, 2], [1, -2, -2]], "nearest_image_Å": 12.6}, "run_times": ["r²SCAN relaxation in VASP, with core levels and a triplet's single point (157 atoms): 1,096 s on 16 vCPUs (Intel Xeon).", "r²SCAN relaxation of the perfect cell in VASP, with core levels (156 atoms): 701 s on 16 vCPUs (AMD EPYC).", "r²SCAN single point in VASP, and its Bader charges in critic2, 2 runs (156 to 157 atoms): 605 to 717 s each on 16 vCPUs (AMD EPYC).", "r²SCAN single points without a core hole and with each, in VASP, from a semilocal warm-up, 3 runs (156 to 157 atoms): 970 to 1,100 s each on 16 vCPUs (AMD EPYC).", "HSE06 single point without a core hole, in VASP, from a semilocal warm-up, 2 runs (156 to 157 atoms): 2,413 to 3,015 s each on 16 vCPUs (AMD EPYC).", "HSE06 single point with a core hole, in VASP, from a semilocal warm-up, 4 runs (156 to 157 atoms): 1,786 to 2,843 s each on 16 vCPUs (AMD EPYC, Intel Xeon).", "PBEsol single points without a core hole and with each, in VASP, from a semilocal warm-up, 3 runs (156 to 157 atoms): 486 to 920 s each on 16 vCPUs (AMD EPYC).", "PBEsol single point without a core hole, in VASP, from a semilocal warm-up (156 atoms): 181 s on 16 vCPUs (Intel Xeon)."]}